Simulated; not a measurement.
{"material": "amorphous Mg₂Nb₂O₇ on GaN", "family": "amorphous insulators on GaN and silicon carbide", "design": {"channel": "GaN", "host": "Mg", "guest": "Nb", "share": 0.5, "nitrogen": 0}, "what": "one cell of amorphous Mg₂Nb₂O₇", "formula": "Mg20Nb20O70", "method": "Quenched from the melt with the learned potential PET-MAD, which also gave the vibrations, and relaxed with its cell in r²SCAN (our DFT code). The gap with vibrations is from one snapshot, so its difference from the gap at rest is noisy. A gap is at Γ. It passes over one filled level for every 20 anions, and up to as many empty ones that are spread over fewer than ten atoms. The number of empty levels that are passed over is 4 in r²SCAN, 4 in HSE06, and in dielectric-dependent PBE0 4 at rest and 1 in the snapshot. So those four gaps may not all end on the same level. With 1 empty level passed over in each, and the same filled ones, the gaps would be 3.84, 4.92, 6.03 and 6.06 eV. Our DFT code is version 0.2.0, and VASP is version 6.6.1, in our patched build r10. PET-MAD gives forces in two ways, as the gradient of its energy and by a quicker direct prediction, which needn't agree with it. This cell was quenched with the gradient, and the glasses in the method's own check against measurements with the direct forces. The optical permittivity is from r²SCAN in VASP.", "check_against_measurements": {"summary": "Barriers for holes were compared with 18 photoemission values from three groups, mostly of simple oxides on GaN. A change of insulator within one group's values was 0.63 eV off, against 1.03 eV for predicting no change, but among the metal oxides alone it was hardly better than predicting no change. Barriers for electrons failed the same check (1.6 eV off, no better than no change), and oxynitrides, the interface's own dipole and the other properties are unchecked.", "properties": {"barrier for holes": {"bar": "missed, with an error in a change of 0.63 eV, where 0.5 was allowed and predicting no change gives 1.03", "least_change_taken_as_resolved": "0.65 eV"}}, "failed": {"barrier for electrons": "an error in a change of 1.63 eV, against a bar of 0.50 and 1.60 for predicting no change"}}, "known_limit": "Against 12 measured cases on GaN and SiC, ten of this method's conduction edges were within about 0.8 eV, as often high as low. MgO's was about 3 eV too low, and that of an oxide of Al and Ti 1.5 eV too high. So a change in the barrier for electrons between insulators was no better than predicting none.", "caveats": ["By our own rule, a cell is partly crystallised if its cations' strongest Bragg peak is over half a perfect crystal's. Glassy ones have 0.15 to 0.4 of it, and some lie between.", "The hybrid's gaps of these glasses can miss those of real films by about 2 eV either way. Silica's is 9.9 eV against a measured 8.9 (Afanas'ev and Stesmans, 2000), and MgO's barriers on GaN are 2.3 eV for holes and 0.1 for electrons, against a measured 1.2 and 2.8 (Supardan and colleagues, 2019)."], "quench_ps": 14.7, "partly_crystallised": false, "density_g_cm3": 3.703, "optical_permittivity_zz": 3.495, "gap_ev": {"r2scan": 4.148, "hse06": 5.242, "dielectric_dependent_pbe0": 6.356, "dielectric_dependent_pbe0_with_vibrations": 6.064}, "cations": {"Mg": {"anions_around": 4.8, "median_bond_angstrom": 2.038}, "Nb": {"anions_around": 5.35, "median_bond_angstrom": 1.95}}, "largest_force_left_ev_angstrom": 0.038, "structure_from_learned_potential": {"lattice_angstrom": [[11.69, 0.0, 0.0], [0.0, 11.69, 0.0], [0.0, 0.0, 11.69]], "sites_fractional": [["O", 0.8446, 0.1325, 0.5282], ["Nb", 0.4343, 0.4919, 0.0298], ["O", 0.1902, 0.6701, 0.2384], ["O", 0.0494, 0.5088, 0.9332], ["O", 0.0803, 0.9707, 0.9193], ["Nb", 0.3954, 0.8068, 0.472], ["Nb", 0.3493, 0.7611, 0.9446], ["Nb", 0.2029, 0.9737, 0.2982], ["Nb", 0.4567, 0.6598, 0.7035], ["O", 0.3103, 0.1458, 0.0077], ["Mg", 0.1056, 0.6126, 0.0788], ["O", 0.1646, 0.3329, 0.7744], ["O", 0.8027, 0.5962, 0.5913], ["O", 0.3924, 0.6508, 0.0654], ["O", 0.2971, 0.3113, 0.5612], ["O", 0.7319, 0.5037, 0.3263], ["Mg", 0.7526, 0.8275, 0.3751], ["O", 0.3094, 0.8577, 0.3258], ["O", 0.0048, 0.1908, 0.93], ["O", 0.0535, 0.265, 0.457], ["Mg", 0.681, 0.254, 0.5466], ["Mg", 0.1844, 0.4866, 0.8358], ["Mg", 0.2146, 0.272, 0.4175], ["O", 0.7062, 0.762, 0.9867], ["O", 0.0382, 0.516, 0.2055], ["O", 0.3168, 0.7344, 0.761], ["O", 0.5127, 0.7753, 0.5901], ["Mg", 0.9706, 0.261, 0.1054], ["O", 0.4513, 0.7005, 0.3518], ["O", 0.5198, 0.0508, 0.9855], ["Nb", 0.8463, 0.0226, 0.1958], ["Mg", 0.8671, 0.4675, 0.2036], ["O", 0.0028, 0.9471, 0.5466], ["O", 0.8949, 0.0928, 0.3271], ["O", 0.7659, 0.8779, 0.5577], ["Nb", 0.2869, 0.3038, 0.1408], ["O", 0.8361, 0.9479, 0.0135], ["Mg", 0.1632, 0.0066, 0.557], ["O", 0.8856, 0.7266, 0.3996], ["O", 0.9082, 0.3102, 0.2563], ["Mg", 0.5108, 0.3951, 0.786], ["O", 0.6763, 0.9689, 0.3383], ["O", 0.2137, 0.0872, 0.6939], ["O", 0.0666, 0.9052, 0.3104], ["Nb", 0.2658, 0.2446, 0.7024], ["Mg", 0.3493, 0.7256, 0.2143], ["Mg", 0.0679, 0.798, 0.8969], ["Mg", 0.6439, 0.6407, 0.8955], ["O", 0.3875, 0.8489, 0.095], ["O", 0.8176, 0.6198, 0.1477], ["O", 0.695, 0.135, 0.6817], ["Nb", 0.7206, 0.2398, 0.7938], ["O", 0.9712, 0.5151, 0.4135], ["Mg", 0.2053, 0.9601, 0.8016], ["Nb", 0.8293, 0.5809, 0.4367], ["O", 0.8673, 0.3871, 0.0471], ["O", 0.488, 0.7143, 0.8654], ["O", 0.4259, 0.5048, 0.6854], ["O", 0.3133, 0.2613, 0.2857], ["O", 0.8239, 0.8572, 0.2177], ["O", 0.6227, 0.6323, 0.7207], ["O", 0.584, 0.181, 0.428], ["O", 0.1984, 0.7091, 0.9593], ["Nb", 0.1186, 0.5658, 0.3379], ["Mg", 0.0156, 0.8157, 0.4381], ["O", 0.2222, 0.4662, 0.3998], ["O", 0.9772, 0.7332, 0.0165], ["O", 0.9695, 0.087, 0.1071], ["O", 0.1485, 0.5784, 0.7008], ["O", 0.2784, 0.4597, 0.1354], ["Nb", 0.9031, 0.4499, 0.9094], ["O", 0.3374, 0.6575, 0.5572], ["Mg", 0.4555, 0.207, 0.9375], ["Nb", 0.8309, 0.7571, 0.0801], ["O", 0.1153, 0.6897, 0.4829], ["O", 0.5595, 0.4975, 0.9302], ["Nb", 0.9093, 0.2499, 0.4047], ["O", 0.807, 0.3455, 0.4799], ["O", 0.5975, 0.2705, 0.8832], ["O", 0.6508, 0.3625, 0.6849], ["O", 0.3247, 0.9234, 0.9129], ["Nb", 0.8613, 0.9978, 0.6047], ["O", 0.1365, 0.2592, 0.1112], ["O", 0.2207, 0.0113, 0.1452], ["Mg", 0.6838, 0.0336, 0.0001], ["O", 0.8558, 0.3479, 0.7908], ["Nb", 0.5476, 0.0512, 0.3535], ["O", 0.6694, 0.6874, 0.421], ["O", 0.1165, 0.8233, 0.733], ["O", 0.4366, 0.3249, 0.0595], ["O", 0.2088, 0.0832, 0.4147], ["O", 0.2641, 0.8662, 0.5496], ["Nb", 0.5703, 0.5675, 0.3368], ["Mg", 0.741, 0.5007, 0.7085], ["Nb", 0.9327, 0.0526, 0.9206], ["Mg", 0.3519, 0.4752, 0.523], ["O", 0.9016, 0.0045, 0.7613], ["Mg", 0.6812, 0.7299, 0.5909], ["O", 0.524, 0.5266, 0.1925], ["O", 0.4691, 0.9551, 0.4566], ["O", 0.5, 0.4793, 0.4398], ["O", 0.781, 0.1354, 0.9074], ["O", 0.3326, 0.4875, 0.9098], ["Nb", 0.3893, 0.0088, 0.0675], ["Mg", 0.1387, 0.1089, 0.0316], ["O", 0.7998, 0.5603, 0.865], ["O", 0.3989, 0.2599, 0.7856], ["Nb", 0.186, 0.7107, 0.6351], ["O", 0.451, 0.0505, 0.2161], ["O", 0.7174, 0.0949, 0.1516]]}, "structure_after_r2scan": {"lattice_angstrom": [[11.818, 0.08, -0.275], [0.08, 11.35, -0.329], [-0.275, -0.329, 11.599]], "sites_fractional": [["O", 0.8455, 0.1631, 0.5368], ["Nb", 0.4449, 0.4859, 0.0277], ["O", 0.1827, 0.6622, 0.2348], ["O", 0.0516, 0.4945, 0.9366], ["O", 0.0821, 0.9769, 0.9201], ["Nb", 0.3877, 0.8126, 0.4787], ["Nb", 0.3445, 0.7494, 0.9439], ["Nb", 0.1914, 0.9695, 0.2865], ["Nb", 0.4594, 0.6621, 0.7027], ["O", 0.312, 0.1493, 0.0119], ["Mg", 0.1001, 0.6032, 0.0806], ["O", 0.1676, 0.3418, 0.7742], ["O", 0.8066, 0.6098, 0.6013], ["O", 0.3952, 0.648, 0.0667], ["O", 0.2971, 0.3113, 0.5591], ["O", 0.7319, 0.5083, 0.3189], ["Mg", 0.7489, 0.8203, 0.3729], ["O", 0.2959, 0.8539, 0.3285], ["O", 0.0074, 0.2064, 0.9417], ["O", 0.0583, 0.2687, 0.4603], ["Mg", 0.6936, 0.2621, 0.5435], ["Mg", 0.1862, 0.5038, 0.8408], ["Mg", 0.2149, 0.2735, 0.4083], ["O", 0.7058, 0.7962, 0.9763], ["O", 0.0207, 0.514, 0.2027], ["O", 0.3147, 0.7285, 0.7606], ["O", 0.5084, 0.7835, 0.5983], ["Mg", 0.9861, 0.2815, 0.1238], ["O", 0.447, 0.7006, 0.3561], ["O", 0.5198, 0.0342, 0.9862], ["Nb", 0.862, 0.0242, 0.1958], ["Mg", 0.8467, 0.4753, 0.1946], ["O", 0.9966, 0.9612, 0.5363], ["O", 0.8899, 0.1062, 0.3356], ["O", 0.769, 0.8883, 0.5531], ["Nb", 0.3043, 0.3039, 0.1497], ["O", 0.8694, 0.9393, 0.0171], ["Mg", 0.1554, 0.0174, 0.5463], ["O", 0.8827, 0.7146, 0.396], ["O", 0.9002, 0.3207, 0.2636], ["Mg", 0.5141, 0.3887, 0.7854], ["O", 0.6497, 0.9492, 0.3335], ["O", 0.207, 0.0912, 0.6929], ["O", 0.0509, 0.9086, 0.2939], ["Nb", 0.2647, 0.249, 0.6994], ["Mg", 0.3413, 0.7165, 0.2161], ["Mg", 0.068, 0.7984, 0.903], ["Mg", 0.6478, 0.6445, 0.9016], ["O", 0.378, 0.8452, 0.0998], ["O", 0.7943, 0.6211, 0.1197], ["O", 0.7009, 0.1108, 0.6751], ["Nb", 0.7198, 0.2226, 0.7934], ["O", 0.9757, 0.5055, 0.4218], ["Mg", 0.1971, 0.9621, 0.7971], ["Nb", 0.8315, 0.5683, 0.4473], ["O", 0.8653, 0.383, 0.0449], ["O", 0.4872, 0.7133, 0.8709], ["O", 0.4375, 0.5021, 0.679], ["O", 0.338, 0.2757, 0.2982], ["O", 0.8292, 0.8552, 0.2193], ["O", 0.6256, 0.6408, 0.7248], ["O", 0.5923, 0.1834, 0.4284], ["O", 0.1953, 0.6894, 0.948], ["Nb", 0.1106, 0.5654, 0.3381], ["Mg", 0.005, 0.8222, 0.4252], ["O", 0.2175, 0.4635, 0.3936], ["O", 0.9806, 0.7262, 0.0196], ["O", 0.9751, 0.1034, 0.1136], ["O", 0.1469, 0.5733, 0.6893], ["O", 0.2885, 0.4615, 0.1313], ["Nb", 0.907, 0.4333, 0.908], ["O", 0.3361, 0.6567, 0.5541], ["Mg", 0.4615, 0.1965, 0.9358], ["Nb", 0.8349, 0.7617, 0.0729], ["O", 0.1112, 0.6954, 0.4727], ["O", 0.5682, 0.4962, 0.9333], ["Nb", 0.9119, 0.2703, 0.4131], ["O", 0.8073, 0.3793, 0.4914], ["O", 0.5984, 0.2578, 0.8788], ["O", 0.6546, 0.3544, 0.6895], ["O", 0.3149, 0.9165, 0.9138], ["Nb", 0.8595, 0.016, 0.6031], ["O", 0.1501, 0.2619, 0.1393], ["O", 0.2184, 0.0078, 0.1387], ["Mg", 0.6869, 0.9873, 0.9926], ["O", 0.8585, 0.3178, 0.7917], ["Nb", 0.5357, 0.0495, 0.3603], ["O", 0.6662, 0.6873, 0.4323], ["O", 0.1109, 0.8183, 0.7343], ["O", 0.4481, 0.3196, 0.062], ["O", 0.2047, 0.0873, 0.404], ["O", 0.2574, 0.8717, 0.5555], ["Nb", 0.5691, 0.5687, 0.3416], ["Mg", 0.7378, 0.5043, 0.702], ["Nb", 0.9358, 0.0629, 0.9271], ["Mg", 0.3579, 0.4695, 0.5149], ["O", 0.9118, 0.0185, 0.7578], ["Mg", 0.6815, 0.7431, 0.5985], ["O", 0.5269, 0.5271, 0.1909], ["O", 0.4552, 0.9643, 0.4667], ["O", 0.5062, 0.4757, 0.4394], ["O", 0.7751, 0.1129, 0.9098], ["O", 0.3436, 0.4868, 0.9006], ["Nb", 0.389, 0.0048, 0.0644], ["Mg", 0.1428, 0.118, 0.035], ["O", 0.8044, 0.5493, 0.8634], ["O", 0.3987, 0.2549, 0.7869], ["Nb", 0.1836, 0.7082, 0.632], ["O", 0.4451, 0.0564, 0.2171], ["O", 0.7267, 0.074, 0.1444]]}, "run_times": ["r²SCAN and HSE06 on the channel's crystal in our DFT code (4 atoms): 11 s on 16 vCPUs (Intel Xeon).", "melt and quench of the insulator on the channel with PET-MAD, 10 runs (287 atoms): 657 to 1,606 s each on 16 vCPUs (AMD EPYC, Intel Xeon).", "r²SCAN relaxation of the stack in our DFT code, 10 runs (377 atoms): 458 to 777 s each on 16 vCPUs (AMD EPYC, Intel Xeon).", "melt, quench and vibrations of the glass with PET-MAD, on its energy's gradient, 6 runs (110 atoms): 4,148 to 4,518 s each on 4 vCPUs (AMD EPYC).", "r²SCAN relaxation of the glass in our DFT code, 6 runs (110 atoms): 170 to 470 s each on 16 vCPUs (AMD EPYC, Intel Xeon).", "levels of the glass in our DFT code, once with HSE06 and twice with dielectric-dependent PBE0, 6 runs (110 atoms): 297 to 519 s each on 16 vCPUs (AMD EPYC)."]}